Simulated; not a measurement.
{"step": "Hf(N(CH3)2)2* + H* → Hf(N(CH3)2)* + HN(CH3)2*", "face": "HfN(100)", "about": "Part of a network of reactions for the thermal atomic layer deposition of HfN on itself. The slab was cut from the crystal at rev-vdW-DF2's lattice (a = 4.529 Å), and is 6.9 Å thick, with its lowest 50% of atoms held and Hf and N outermost. In rev-vdW-DF2 it had the lowest surface energy of 6 endings with the film's own formula, of 6 low-index faces that aren't polar, each in its smallest cell. In rev-vdW-DF2's tests of this slab with Cl, CO and an adatom, a finer k-mesh than the energies' moved an energy of adsorption by up to 0.02 eV (1.1%), a wider cell (where the site was the same) by 0.01 eV (0.6%), and more held layers by 0.07 eV (3.0%), where the percentages are of those energies' mean size. Its low work function can bring the program's warning of density in the vacuum, but 7.5 Å more vacuum moved the energies of NH₃, NH₂ and Br by at most 0.001 eV (0.1% of their binding). Vibrations are taken on a rigid slab, so by the reduced mass the stretch of a bond to one of its N, other than H's, can be a quarter or more too low.", "method": "Plane-wave PAW DFT in our DFT code. rev-vdW-DF2 made the structures and vibrations, from starts that learned potentials proposed, and r²SCAN+rVV10, optB88-vdW and RPBE are single points on those structures. optB88-vdW is close kin to rev-vdW-DF2, so their agreement shows little, and RPBE has no dispersion, so it binds large fragments too weakly. A star marks what is adsorbed. Each fragment is alone in its cell on a clean face, where a film that grows is crowded and rough. Energies are electronic, with no zero-point energy unless they say so. The slab is Hf40N40, with its lowest 40 atoms held, in a cell of 1.03 nm² by 25 Å, with a dipole correction. Its k-mesh is 2×2 shifted for structures and 3×3 for energies, which are extrapolated from a Gaussian smearing of 0.2 eV. Each energy had a search for lower electronic states. rev-vdW-DF2's also tested for a magnet, and the other methods have spin only where it found one. Wavenumbers are with the slab held still, so by the reduced mass the stretch of a bond to one of its atoms is too low, by up to about half where that atom is much the lighter. Reactants and products are each at their lowest found, and apart, from runs that aren't among those timed here. Atoms count as bonded within 1.22 times the sum of their covalent radii plus 0.1 Å, and hollows of different stacking aren't told apart.", "search": "The learned potential PET-MAD began 36 scans and 80 guesses with the bonds half made, and refined the lowest. Another learned potential climbed from 32 copies of the lowest tops. DFT tried 2 of the lowest paths, and a lower one may exist. Moves between sites and conformers are taken to be faster than the step. One calculator jumped between all these structures, which is the likely cause of any warning on its trajectory's energy.", "known_errors": ["Against 15 barriers of small molecules on Ru, Rh, Ir and NiAl, derived from measurements (three are those of functionals that match molecular beams, one of them RPBE), the mean absolute error was 0.41 eV (46% of the mean size) in rev-vdW-DF2, 0.50 (55%) in r²SCAN+rVV10, 0.35 (39%) in optB88-vdW and 0.16 (18%) in RPBE. On average rev-vdW-DF2 put the 7 from the gas 0.56 eV (77%) too low, the 5 splittings on the surface 0.29 eV (31%) too low and the 3 recombinations 0.28 eV (22%) too high. In rev-vdW-DF2, 29 differences between them of over 0.2 eV (0.87 on average) were 58% off, and 86% had the right sign. So rev-vdW-DF2 missed our pass mark (0.2 eV and 25%, with differences under 50% off and 85% right in sign). RPBE met it. Trends between faces are barely tested. No measured case had a halogen, a precursor or a large ligand, or was on Mo or a silicide.", "In all 26 whole reactions that were checked against tabulated enthalpies (of metal halides, carbonyls and RuO₄), all four methods put the way from the gaseous precursor to the film too far uphill, by a mean 1.6 to 1.9 eV a molecule (47% to 57% of the mean size). Their spread doesn't show this error, and how it's shared among the steps is unknown.", "A random 162 steps were searched again on PET-MAD alone, about three times as hard and from another seed. In rev-vdW-DF2 its top was over 0.1 eV lower (about 14% of a typical barrier) in 24, and that much higher in 11. Only 10 of the lower ones were converged saddles that lead to the products, and those were at most 0.5 eV lower.", "As a test of the program alone, VASP made r²SCAN+rVV10 single points on the same structures for 1099 steps of smaller fragments without spin. Its barriers differed from our DFT code's by a mean 0.004 eV (0.6% of their mean size), and by at most 0.03."], "outcome": "The top is a saddle that was converged on DFT's forces, with a negative curvature along its mode. DFT relaxations from its two sides gave the structures before and after it. Those could stop at 0.05 eV/Å, so either may be a shelf and no true minimum. It's the highest point of a path of several stages, not all of which DFT followed.", "top_above_the_reactants_eV": {"rev-vdW-DF2": 2.44, "r²SCAN+rVV10": 2.8, "optB88-vdW": 2.64, "RPBE": 2.49, "range": "0.36 eV, 14% of their mean size (0.36 eV without RPBE)"}, "reaction_energy_eV": {"rev-vdW-DF2": 1.73, "r²SCAN+rVV10": 1.95, "optB88-vdW": 1.85, "RPBE": 1.65, "range": "0.30 eV, 17% of their mean size (0.22 eV without RPBE)", "signs": "agree"}, "rates": {"about": "By transition-state theory, at kT/h over the highest in free energy of the top and the two sides, with no tunnelling, diffusion or count of equivalent paths. Where two fragments meet, a constant is per site, and is to be multiplied by both coverages. The adsorbate's atoms vibrate harmonically on a rigid slab, with imaginary modes and those under 50 cm⁻¹ raised to that, which understates the entropy of what is loosely bound.", "°C": [200, 300, 400], "forward": {"rev-vdW-DF2_zero_point_change_to_the_top_eV": -0.01, "rev-vdW-DF2_prefactor_over_the_top_at_300_°C_per_s": "2.0e+13", "log10_rate_constant_per_s": {"rev-vdW-DF2": [-12.6, -8.0, -4.8], "r²SCAN+rVV10": [-16.5, -11.2, -7.6], "optB88-vdW": [-14.8, -9.8, -6.4], "RPBE": [-13.1, -8.5, -5.2], "range": [3.9, 3.2, 2.8], "range_without_RPBE": [3.9, 3.2, 2.8]}}, "backward": {"rev-vdW-DF2_zero_point_change_to_the_top_eV": -0.21, "rev-vdW-DF2_prefactor_over_the_top_at_300_°C_per_s": "3.4e+12", "log10_rate_constant_per_s": {"rev-vdW-DF2": [7.2, 8.1, 8.8], "r²SCAN+rVV10": [5.7, 6.9, 7.8], "optB88-vdW": [6.3, 7.4, 8.2], "RPBE": [5.8, 7.0, 7.9], "range": [1.5, 1.2, 1.0], "range_without_RPBE": [1.5, 1.2, 1.0]}}}, "in_rev-vdW-DF2": {"apart": {"Hf(N(CH3)2)2*": "Hf to 4 Hf and 1 N; N to 1 Hf (×2)", "H*": "H to 1 Hf", "Hf(N(CH3)2)*": "Hf to 4 Hf and 1 N; N to 1 Hf", "HN(CH3)2*": "N to 1 Hf"}, "along_the_path": {"before": {"eV_against_the_top_on_the_structures_mesh": -1.02, "parting_Hf1–N6_Å": 2.23, "forming_N6–H20_Å": 2.67, "bonded": "Hf to 4 Hf and 1 N; N to 1 Hf (×2); H to 1 Hf and 1 N"}, "top": {"eV_against_the_top_on_the_structures_mesh": 0.0, "parting_Hf1–N6_Å": 2.23, "forming_N6–H20_Å": 1.41, "bonded": "Hf to 4 Hf and 1 N; N to 1 Hf; H to 1 N"}, "after": {"eV_against_the_top_on_the_structures_mesh": -0.84, "parting_Hf1–N6_Å": 2.34, "forming_N6–H20_Å": 1.04, "bonded": "Hf to 4 Hf and 1 N; N to 1 Hf"}}, "at_the_top": {"bonds_to_the_slab_Å": {"Hf1–N(s)": [2.08], "Hf1–Hf(s)": [3.02, 3.12, 3.21, 3.27], "N15–Hf(s)": [2.37], "H20–N(s)": [1.31]}, "own_bonds_Å": {"Hf1–N6": 2.23, "C2–N6": 1.47, "N6–C7": 1.47, "Hf1–N15": 2.2, "C11–N15": 1.47, "N15–C16": 1.47}, "bader_charge_e": 0.14, "bader_charges_e": {"Hf1": 1.14, "C2": 0.3, "N6": -1.17, "C7": 0.29, "C11": 0.29, "N15": -1.22, "C16": 0.29}, "work_function_eV": {"clean": 2.87, "with_it": 2.48}, "d_band_centre_of_the_bonded_atoms_when_clean_eV": 1.44, "largest_move_of_a_slab_atom_Å": 0.15, "wavenumbers_cm-1": "1374i 47 71 78 89 106 120 127 146 146 167 218 223 232 242 253 253 266 368 388 453 478 870 886 1015 1023 1043 1061 1072 1090 1097 1111 1186 1194 1197 1327 1363 1371 1386 1392 1407 1409 1423 1428 1432 1434 1445 1447 2798 2804 2835 2848 2875 2880 2902 2909 2930 2964 2983 2989", "structure_Å": "Hf1 0.00 0.00 2.04; C2 2.60 1.30 3.43; H3 2.06 2.20 3.10; H4 3.68 1.47 3.29; H5 2.42 1.16 4.52; N6 2.14 0.13 2.66; C7 2.85 -1.08 3.11; H8 2.43 -1.98 2.62; H9 3.93 -1.03 2.86; H10 2.76 -1.22 4.20; C11 -3.02 0.00 2.97; H12 -2.93 -1.04 2.61; H13 -4.04 0.36 2.74; H14 -2.91 0.00 4.07; N15 -2.01 0.85 2.33; C16 -2.08 2.19 2.93; H17 -1.99 2.15 4.03; H18 -3.07 2.67 2.71; H19 -1.28 2.83 2.53; H20 2.58 0.48 1.37; Hf(s) 0.86 1.95 -0.10; Hf(s) 1.94 -1.33 -0.15; Hf(s) -2.18 0.84 -0.03; Hf(s) -1.13 -2.26 -0.04; N(s) -0.09 -0.17 -0.03; N(s) 2.94 0.80 0.15"}}, "run_times": ["a search for a fragment's poses with the learned potential PET-MAD (99 atoms): 941 s on 16 vCPUs (AMD EPYC).", "a search for a step's saddles with the learned potential PET-MAD (100 atoms): 3,446 s on 16 vCPUs (AMD EPYC).", "rev-vdW-DF2 search for a saddle and its ends in our DFT code, with the learned potential PET-MAD choosing the steps (100 atoms): 4,405 s on 16 vCPUs (Intel Xeon).", "rev-vdW-DF2 relaxation of a slab in our DFT code (80 atoms): 41 s on 16 vCPUs (AMD EPYC).", "rev-vdW-DF2 single point on a slab in our DFT code, with a search for lower electronic states, 3 runs (80 to 100 atoms): 50 to 641 s each on 16 vCPUs (AMD EPYC, Intel Xeon).", "r²SCAN+rVV10 single point on a slab in our DFT code, with a search for lower electronic states, 2 runs (80 to 100 atoms): 185 to 218 s each on 16 vCPUs (AMD EPYC, Intel Xeon).", "optB88-vdW single point on a slab in our DFT code, with a search for lower electronic states, 2 runs (80 to 100 atoms): 68 to 85 s each on 16 vCPUs (AMD EPYC).", "RPBE single point on a slab in our DFT code, with a search for lower electronic states, 2 runs (80 to 100 atoms): 60 to 148 s each on 16 vCPUs (AMD EPYC, Intel Xeon).", "searches for saddles and their ends with a learned potential, and not DFT (100 atoms): 17 s on one shared H100.", "rev-vdW-DF2 force constants of an adsorbate by finite differences in our DFT code, 4 runs (100 atoms): 980 to 3,438 s each on 16 vCPUs (AMD EPYC, Intel Xeon)."]}